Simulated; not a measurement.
{"formula": "Y3In4", "space_group": "Immm", "property": "magnetic ground state among collinear orders", "method": {"name": "r²SCAN", "program": "dft", "known_error": "On metals with no moment on V to Ni or in an f shell in our tests, it told rightly whether a magnet has a net moment or is an antiferromagnet in 4 of 7, gave moments to 7 of 18 that have no magnetic order, and made weak magnets' moments several times too large. Its competing phases and elements may have used any of our builds. Put on one zero, their energies agreed within 0.13 meV per atom in nine of ten, but about one magnetic run in fifty ended in another state."}, "notes": ["The moments are spins alone, and a site's is that within a sphere whose radius is about 0.4 of its atom's shortest bond.", "A label such as Y2 counts that element's sites, in the structure's order.", "The polarisation is averaged over about 0.1 eV.", "r²SCAN can give a metal moments that are too large, or that the real one lacks, and can choose the wrong order."], "caution": "Some of these results are doubtful; see the notes after them.", "structure": {"cell": {"a": 3.766, "b": 4.745, "c": 20.76}, "sites": [["Y", "2a", 0, 0, 0], ["Y", "4j", 0.5, 0, 0.3029], ["In", "4i", 0, 0, 0.4323], ["In", "4j", 0.5, 0, 0.1473]], "relaxed_in": "r²SCAN", "starting_structure": "a calculated one from the Alexandria database"}, "values": {"magnetic_order": "ferromagnetic", "kind_of_order_is_decided_in_this_method": true, "net_moment_μB_per_formula_unit": 1.01, "magnetisation_T": 0.063, "site_moments_μB": {"Y2": 0.21}, "spin_polarisation_at_fermi_level_percent": 27, "list_of_orders": [{"order": "parallel spins", "energy_meV_per_magnetic_atom": 0}, {"order": "spins opposed in all of the Y2–Y2 pairs at 8.18 Å", "energy_meV_per_magnetic_atom": 5.9}, {"order": "no moments", "energy_meV_per_magnetic_atom": 53}]}, "ground_state": {"method": "r²SCAN", "program": "dft", "energy_above_hull_meV_per_atom": 48}, "notes_on_the_results": {"notes": ["By their coarse meshes of k-points, the list's energies can be several meV off.", "Another structure of this formula, one from Alexandria in space group R-3, lies 11 meV per atom below the crystal.", "This is the lowest state found from 12 collinear starts. The list's distances and energies, per magnetic atom, are from rougher runs with fewer k-points, on the structure relaxed from parallel spins. With the full k-points, and relaxed only where that promised a gain, the best other state lies 6.3 meV per magnetic atom higher. The atoms that count as magnetic here are 2/3 of the Y."]}}